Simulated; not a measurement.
{"formula": "Fe5CoPt2", "space_group": "I4/mmm", "property": "magnetic ground state among collinear orders", "method": {"name": "r²SCAN", "program": "our DFT code", "known_error": "On metals of V to Ni other than oxides and halides in our tests, it told rightly whether a magnet has a net moment or is an antiferromagnet in 82 of 96, made strong magnets' net moments 14% too large on average, and gave moments to 13 of 22 that have no magnetic order. Its competing phases and elements may have used any of our builds. Put on one zero, their energies agreed within 0.13 meV per atom in nine of ten, but about one magnetic run in fifty ended in another state."}, "notes": ["The moments are spins alone, and a site's is that within a sphere whose radius is about 0.4 of its atom's shortest bond.", "A label such as Fe1 counts that element's sites, in the structure's order.", "The values with spin–orbit coupling rest on a further run, with no atom moved and the spins started along c. All the others leave it out.", "Moments that are too large can reverse the polarisation's sign, as they do in iron.", "r²SCAN puts the magnetic metals Cr, Fe and Co too low in energy beside many of their compounds, so one that has been made can seem unstable, most of all where that element is among its competing phases.", "In our tests r²SCAN made most magnetic metals' net moments too large, a few by over half. A weak moment can be several times too large, and even a large one may not be real."], "caution": "Some of these results are doubtful; see the notes after them.", "values": {"magnetic_order": "ferromagnetic", "kind_of_order_is_decided_in_this_method": true, "net_moment_μB_per_formula_unit": 17.91, "magnetisation_T": 2.01, "site_moments_μB": {"Fe1": 2.92, "Fe2": 3.19, "Co": 2.01, "Pt": 0.46}, "spin_polarisation_at_fermi_level_percent": -55, "with_spin_orbit": {"sizes_of_spin_moments_μB": {"Fe": {"from": 2.9, "to": 3.17}, "Co": 1.99, "Pt": 0.45}, "net_spin_moment_μB_per_formula_unit": 17.72}, "without_it_on_the_same_k_points": {"sizes_of_spin_moments_μB": {"Fe": {"from": 2.89, "to": 3.17}, "Co": 1.99, "Pt": 0.45}, "net_spin_moment_μB_per_formula_unit": 17.73}, "list_of_orders": [{"order": "parallel spins", "energy_meV_per_magnetic_atom": 0}, {"order": "spins opposed in 1/4 of the Fe1–Fe2 pairs at 2.58 Å, half of the Fe2–Fe2 pairs at 2.81 Å and none of the Co–Fe1 pairs at 3.28 Å", "energy_meV_per_magnetic_atom": 160}, {"order": "spins opposed in half of the Fe1–Fe2 pairs at 2.58 Å, all of the Fe2–Fe2 pairs at 2.81 Å and none of the Co–Fe1 pairs at 3.28 Å", "energy_meV_per_magnetic_atom": 187}, {"order": "Co opposed to Fe (spins opposed in none of the Fe1–Fe2 pairs at 2.58 Å, none of the Fe2–Fe2 pairs at 2.81 Å and all of the Co–Fe1 pairs at 3.28 Å)", "energy_meV_per_magnetic_atom": 228}, {"order": "spins opposed in all of the Fe1–Fe2 pairs at 2.58 Å, none of the Fe2–Fe2 pairs at 2.81 Å and all of the Co–Fe1 pairs at 3.28 Å", "energy_meV_per_magnetic_atom": 287}]}, "structure": {"cell": {"a": 5.639, "c": 6.543}, "sites": [["Fe", "2a", 0, 0, 0], ["Fe", "8f", 0.25, 0.25, 0.25], ["Co", "2b", 0, 0, 0.5], ["Pt", "4c", 0, 0.5, 0]], "relaxed_in": "r²SCAN", "starting_structure": "a calculated one from the Alexandria database"}, "ground_state": {"method": "r²SCAN", "program": "our DFT code", "energy_above_hull_meV_per_atom": 55}, "repeats": [{"of": "relaxation and ground state", "report": ["VASP relaxed Fe₅CoPt₂ again in r²SCAN, from our DFT code's structure but with its own starting spins, with VASP's own PAW files and energies of the elements. Our DFT code's values are in brackets.", "It has space group I4/mmm, with a = 5.627 Å (5.639 Å), c = 6.558 Å (6.543 Å).", "Formation energy: −0.190 eV per atom (−0.190).", "Volume: 12.98 Å³ per atom (13.00).", "Gap: 0.00 eV (0.00).", "Net moment: 17.79 μB per formula unit (17.91).", "Largest site moment: 3.18 μB (3.19).", "Magnetism: ferromagnetic, with a net moment of 17.79 μB per formula unit (μ₀M = 1.997 T). The moments within atomic spheres, whose radii are about 0.4 of each atom's shortest bond and so grow with it, are Fe1 2.91, Fe2 3.18, Co 2.00, Pt 0.45 μB.", "This is the lowest state found from 15 collinear starts. On the structure relaxed from parallel spins, rougher runs with fewer k-points give the states these energies in meV per Fe or Co atom, by the share of pairs that are opposed: parallel, 0; 1/4 of Fe1–Fe2 at 2.58 Å, half of Fe2–Fe2 at 2.81 Å and none of Co–Fe1 at 3.29 Å, +163; half of Fe1–Fe2 at 2.58 Å, all of Fe2–Fe2 at 2.81 Å and none of Co–Fe1 at 3.29 Å, +190; all of Fe1–Fe2 at 2.58 Å, none of Fe2–Fe2 at 2.81 Å and all of Co–Fe1 at 3.29 Å, +241. With each relaxed and with the full k-points, the best other state lies 150 meV per Fe or Co atom higher. The list leaves out further states, from +205 up."], "run_times": {"this_calculation": ["VASP, r²SCAN single point, 12 runs (light settings): from 4.2 min (8 atoms, 6×6×6 k-mesh, spin-polarised) to 2.4 h (16 atoms, 108 k-points, spin-polarised) on 4 vCPUs, summing to 6.7 h.", "VASP, r²SCAN single point, 6 runs (spin-polarised): from 5.7 min (8 atoms, 432 k-points) to 3.3 h (16 atoms, 216 k-points) on 16 vCPUs, summing to 5.0 h.", "The learned potential PET-OMat, finite-difference Hessian to precondition DFT's relaxation, 6 runs: from 5 s (16 atoms) to 11 s (8 atoms) on 4 vCPUs, summing to 49 s.", "VASP, r²SCAN relaxation, 5 runs (spin-polarised): from 10 min (8 atoms, 192 k-points, 3 steps) to 2.1 h (16 atoms, 108 k-points, 5 steps) on 16 vCPUs, summing to 5.1 h.", "VASP, r²SCAN relaxation (16 atoms, 216 k-points, spin-polarised, 3 steps): 83 min on 32 vCPUs (AMD EPYC).", "VASP, r²SCAN single point with band energies (8 atoms, 432 k-points, bands at 106 k-points, spin-polarised): 15 min on 16 vCPUs (AMD EPYC).", "Together these used 237 vCPU-hours."]}}], "notes_on_the_results": {"notes": ["By their coarse meshes of k-points, the list's energies can be several meV off.", "The polarisation is averaged over about 0.1 eV, and is negative since it favours the minority spin.", "This is the lowest state found from 21 collinear starts. The list's distances and energies, per Fe or Co atom, are from rougher runs with fewer k-points, on the structure relaxed from parallel spins. With the two compared states relaxed and with the full k-points, the best other state of this shape lies 153 meV per Fe or Co atom higher. The list leaves out further states, from +202 up."]}}